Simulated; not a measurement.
{"material": "Pnma LaYO₃(001) on Pnma NiSi(001)", "what": "A dielectric film's permittivity, and the inverse capacitance of its ideal interface, calculated in r²SCAN+rVV10", "check_against_measurements": "The interface capacitance from this method failed its check against measurements, so it is only an ideal, abrupt interface's and shouldn't be taken for a real device's. On six measured capacitors it did worse than guessing, being about 60 m²/F too low for two of amorphous Al₂O₃, for which sapphire stood in, and from 7 too low to 9 too high for the others. The permittivities were far better than guessing, but also missed the bars that were set beforehand: the static one through a few crystals with soft modes, and the electronic one narrowly.", "cell": {"method": "Both lattices are from r²SCAN+rVV10 in VASP, and the electrode is strained to fit the film. This is the pair's smallest fit, whose faces needn't be those that would grow. The learned potential PET-MAD, with D3's dispersion, relaxed 32 placings and chose the endings and how the two lie. r²SCAN+rVV10 in our DFT code then relaxed the stack to 0.01 eV/Å, within any symmetry that it nearly had, and with the electrode's last 3 Å held where that potential left it. The DFT runs have no spin. It wasn't searched for unstable modes, and nothing tests whether the two would react.", "film": {"bulk_lattice_lengths_A": [6.075, 8.487, 5.868], "atoms": 90, "thickness_between_outer_atoms_A": 25.0, "plane_at_the_interface_before_relaxing": "3 O"}, "electrode": {"bulk_lattice_lengths_A": [5.109, 3.329, 5.567], "atoms": 60, "thickness_between_outer_atoms_A": 12.3, "plane_at_the_interface_before_relaxing": "3 Si", "strain_in_the_plane": "+4.6% and −3.4%"}, "shortest_distance_across": "1.72 Å, from the electrode's Si to the film's O"}, "with_frozen_ions": {"method": "r²SCAN+rVV10, with electrons and then holes drawn in by a charged sheet over the film. The ions are frozen.", "program": "our DFT code", "no_value": "The gate changed the filling of the film's own levels by more than our limit, which is 2% of the added carriers, with both electrons and holes. That says nothing of a real stack's leakage, since this functional's gaps are too narrow and the levels may belong to the film's cut faces."}, "bulk_crystal": {"method": "The dielectric response of the film's bulk crystal in r²SCAN+rVV10, along the film's normal, at 0 K and in a fixed cell", "program": "our DFT code", "known_error": "Against measurements, the electronic value was 5% too high on average (41 crystals). The static one was a median of 5% off (43), but up to 60% too high where a mode is soft, and over three times too high in rutile.", "warnings": ["Some of these results are doubtful; see the notes after them."], "pressure_at_this_lattice_GPa": 0.1, "static_permittivity": 30.7, "electronic_permittivity": 4.38, "notes_on_the_results": {"warnings": ["The static dielectric tensor may be off by 0.3% because a polar mode is soft. Rerun with .accuracy('high') and without any SCF tolerance, then compare the two tensors."]}}, "structure": {"about": "As relaxed above. The first 90 atoms are the film's.", "cell_in_the_plane_A": [[6.075, 0.0], [0.0, 8.487]], "symbols": "O O O La Y Y La O O O O O O La Y Y La O O O O O O La Y Y La O O O O O O La Y Y La O O O O O O La Y Y La O O O O O O La Y Y La O O O O O O La Y Y La O O O O O O La Y Y La O O O O O O La Y Y La O O O Si Ni Ni Si Si Ni Ni Si Si Ni Ni Si Si Ni Ni Si Si Ni Ni Si Si Ni Ni Si Si Ni Ni Si Si Ni Ni Si Si Ni Ni Si Si Ni Ni Si Si Ni Ni Si Si Ni Ni Si Si Ni Ni Si Si Ni Ni Si Si Ni Ni Si", "positions_A": "2.22 4.01 44.79; 2.22 0.16 44.79; 0.50 6.33 44.39; 3.23 2.08 44.08; 0.19 8.43 43.94; 0.19 4.23 43.94; 2.89 6.33 44.22; 5.67 2.08 43.66; 4.29 4.83 42.89; 4.29 7.82 42.89; 1.00 4.52 41.99; 1.00 8.13 41.99; 2.68 2.08 41.86; 5.72 6.33 41.23; 3.04 8.44 41.11; 3.04 4.22 41.11; 0.31 2.08 40.96; 3.36 6.33 40.35; 4.83 3.57 39.93; 4.83 0.59 39.93; 1.83 3.59 39.30; 1.83 0.58 39.30; 0.33 6.33 38.93; 3.33 2.08 38.27; -0.02 -0.04 38.17; -0.02 4.21 38.17; 2.71 6.32 38.05; 5.71 2.08 37.39; 4.20 4.80 37.03; 4.20 7.85 37.03; 1.17 4.79 36.36; 1.17 7.86 36.37; 2.67 2.08 35.97; 5.76 6.33 35.32; 3.03 -0.03 35.23; 3.03 4.20 35.22; 0.29 2.08 35.14; 3.38 6.33 34.47; 4.89 3.63 34.10; 4.89 0.54 34.11; 1.86 3.63 33.40; 1.86 0.53 33.40; 0.35 6.33 33.05; 3.33 2.08 32.38; -0.01 -0.04 32.29; -0.01 4.21 32.29; 2.72 6.33 32.21; 5.70 2.08 31.54; 4.20 4.80 31.16; 4.19 7.87 31.17; 1.16 4.79 30.47; 1.15 7.88 30.47; 2.67 2.09 30.11; 5.76 6.33 29.44; 3.02 -0.04 29.35; 3.02 4.21 29.36; 0.29 2.07 29.28; 3.38 6.33 28.59; 4.88 3.61 28.23; 4.88 0.54 28.23; 1.87 3.65 27.53; 1.84 0.57 27.56; 0.34 6.32 27.18; 3.34 2.10 26.53; 0.00 -0.04 26.43; -0.01 4.19 26.43; 2.72 6.28 26.31; 5.70 2.08 25.67; 4.21 4.76 25.25; 4.24 7.81 25.29; 1.16 4.75 24.60; 1.21 7.80 24.66; 2.67 2.08 24.25; 5.74 6.30 23.64; 3.03 -0.02 23.53; 3.01 4.17 23.43; 0.27 2.13 23.38; 3.37 6.32 22.76; 4.88 3.64 22.32; 4.93 0.50 22.42; 1.68 3.53 21.71; 1.84 0.44 21.67; 0.32 6.30 21.29; 3.22 2.03 20.52; 6.04 8.40 20.63; 5.98 4.24 20.49; 2.65 6.46 20.57; 5.79 2.08 19.88; 3.75 4.43 19.88; 3.98 8.19 19.76; 0.45 6.13 6.00; 0.60 3.90 6.23; 2.65 2.47 6.87; 2.46 4.72 7.25; 6.07 4.32 8.40; 5.84 6.60 8.84; 1.81 5.18 9.53; 2.06 2.88 10.05; 0.46 6.13 11.06; 0.74 3.84 11.62; 2.73 2.40 12.26; 2.53 4.69 12.84; 0.05 4.30 13.84; 5.88 6.60 14.32; 1.87 5.20 15.02; 1.90 2.94 15.59; 0.57 6.24 16.50; 0.93 4.10 17.49; 2.60 2.32 17.67; 3.07 4.40 18.29; 2.47 0.48 6.00; 2.63 6.73 6.23; 4.68 5.30 6.87; 4.49 7.55 7.25; 2.02 7.15 8.40; 1.79 0.94 8.84; 3.83 8.00 9.53; 4.09 5.71 10.05; 2.48 0.46 11.07; 2.74 6.63 11.61; 4.79 5.24 12.26; 4.51 7.53 12.79; 2.06 7.15 13.80; 1.80 0.96 14.33; 3.82 8.01 14.99; 4.09 5.73 15.54; 2.48 0.33 16.63; 2.70 6.47 17.26; 4.94 5.55 17.66; 4.36 7.77 18.13; 4.50 3.31 6.00; 4.65 1.07 6.23; 0.63 8.13 6.87; 0.44 1.90 7.25; 4.04 1.49 8.40; 3.82 3.77 8.84; 5.85 2.35 9.54; 0.03 0.05 10.05; 4.51 3.30 11.09; 4.75 0.99 11.60; 0.71 8.07 12.24; 0.45 1.89 12.79; 4.06 1.46 13.81; 3.82 3.74 14.45; 5.81 2.35 14.95; 0.03 0.09 15.51; 4.78 3.37 16.79; 4.71 1.11 16.93; 0.60 8.12 17.75; 0.35 1.92 18.26"}, "run_times": ["structure search with the learned potential PET-MAD and D3 (150 atoms): 266 s on 16 vCPUs (AMD EPYC).", "r²SCAN+rVV10 relaxation of the stack in our DFT code (150 atoms): 878 s on 32 vCPUs (AMD EPYC).", "r²SCAN+rVV10 gating of the stack in our DFT code, with no result: 788 s on 32 vCPUs (AMD EPYC).", "r²SCAN+rVV10 gating of the stack with frozen ions in our DFT code (150 atoms): 737 s on 32 vCPUs (AMD EPYC).", "r²SCAN+rVV10 dielectric response of the bulk crystal in our DFT code (20 atoms): 136 s on 16 vCPUs (AMD EPYC)."]}